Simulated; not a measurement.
{"material": "amorphous Si₈₈H₁₂ at 2.372 g/cm³", "family": "covalent amorphous films", "design": {"base": "Si", "second": "H", "second_percent": 12, "third": null, "third_percent": 0, "fourth": null, "fourth_percent": 0, "packing": 104}, "nominal_atomic_percent": {"H": 12.0, "Si": 88.0}, "method": "One cell of this glass, which learned potentials quenched from the melt and DFT then relaxed. One cell's values scatter about the glass's. Springs hindered gas molecules from forming while it was hot, and where there is Si they also hinder any O from bonding to C or H. The density is an input. So fast a quench leaves far more dangling bonds than a real film has, and the composition may really crystallise or unmix. VASP then calculated the cells in r²SCAN+rVV10 at one k-point, without spin. A cell counts as relaxed if no force is over 0.15 eV/Å. A learned potential proposes how the ions follow a strain or a field, and directions in which it slides are pinned. That can leave one cell's modulus a fifth too high. The moduli are Voigt's averages, an upper bound. Neighbours are counted within 0.4 Å of the sum of their covalent radii but not across four-membered rings, and their means are over the atoms other than hydrogen. The mean bond length averages each kind of bond's median, and leaves out bonds to hydrogen. The formation energy is from the elements' crystals and molecules, whose runs had their own cutoff and k-meshes, with no correction. The electrons' responses are plain r²SCAN's. The spectrum is of independent electrons on a finer mesh, with the empty bands raised by HSE06's shift. The index is at 633 nm, from ε∞ in a finite field, with that spectrum's dispersion. A defect's absorption can pull a cell's index below √ε∞.", "check_against_measurements": {"summary": "Against measurements on deposited films, at their measured densities, this method's mean error, and its root-mean-square error in a change, were: Young's modulus 15% high and 31% (9 cases, and 4 with no value); index 31% high and 76% (10 cases, and 7 with no value); dielectric constant κ 4% low and 23% (13 cases, and 1 with no value). Over amorphous materials of all sorts, they were 1% high and 2% for 50 bond lengths, and 1% high and 13% for 53 coordination numbers. The index did no better than predicting no change. No formation energy or thermal conductivity was compared.", "properties": {"Young's modulus": {"bar": "missed, with an error in a change of 31%, against a bar of 22% and 143% for predicting no change", "least_change_taken_as_resolved": "37%"}, "dielectric constant κ": {"bar": "missed, with an error in a change of 23%, against a bar of 15% and 40% for predicting no change", "least_change_taken_as_resolved": "27%"}, "mean bond length": {"bar": "missed, with an error in a change of 2.7% among films, against a bar of 2% and 22% for predicting no change", "least_change_taken_as_resolved": "4%"}, "mean coordination number": {"bar": "missed, with an error in a change of 13% (15% among films), against a bar of 10% and 69% for predicting no change", "least_change_taken_as_resolved": "17%"}}, "failed": {"refractive index": "an error in a change of 76%, against a bar of 3.5% and 18% for predicting no change"}}, "atoms_in_the_cell": {"H": 14, "Si": 98}, "density_g_per_cm3": 2.372, "youngs_modulus_gpa": 108.769, "mean_coordination": 4.01, "mean_bond_length_angstrom": 2.335, "formation_energy_ev_per_atom": 0.268, "pressure_gpa": 3.136, "bulk_modulus_gpa": 80.084, "shear_modulus_gpa": 42.7, "hse06_gap_between_levels_at_gamma_ev": 0.199, "failures": ["It gave no response to a field. Its gap in r²SCAN is under 0.25 eV, which is too narrow for a finite field."], "structure_from_the_learned_potential": {"cubic_cell_side_angstrom": 12.465, "positions_angstrom": {"H": [[6.886, 0.084, 11.596], [9.215, 4.513, 0.558], [9.421, 10.432, 7.724], [8.539, 1.922, 0.069], [6.334, 0.112, 9.358], [7.057, 10.637, 9.96], [10.304, 0.696, 9.162], [8.464, 0.079, 10.291], [8.688, 10.87, 11.629], [11.267, 11.765, 7.376], [9.801, 3.612, 10.325], [7.408, 2.965, 11.654], [10.828, 2.634, 11.773], [7.852, 3.457, 9.142]], "Si": [[2.898, 3.425, 1.191], [8.084, 4.888, 1.458], [9.057, 0.522, 5.55], [4.87, 3.707, 3.826], [1.899, 1.252, 8.249], [2.523, 2.501, 11.586], [4.991, 7.462, 0.88], [2.923, 7.132, 12.277], [7.494, 1.368, 4.063], [1.284, 2.092, 4.72], [10.366, 6.382, 4.144], [6.074, 8.155, 8.417], [4.354, 10.671, 11.651], [7.948, 2.408, 8.082], [6.947, 10.202, 2.164], [1.468, 0.318, 6.194], [9.098, 8.302, 10.07], [0.351, 6.834, 8.415], [5.471, 1.794, 5.03], [6.963, 9.195, 10.342], [5.995, 3.421, 11.682], [5.417, 0.203, 11.769], [9.098, 6.298, 8.717], [1.549, 9.042, 11.72], [11.132, 6.575, 12.362], [1.915, 1.792, 2.532], [1.927, 10.567, 2.659], [11.778, 4.703, 3.506], [9.452, 6.422, 6.341], [7.262, 0.028, 2.193], [8.416, 3.375, 3.217], [2.412, 10.906, 0.372], [0.178, 1.02, 1.247], [1.365, 10.104, 9.625], [12.067, 11.614, 2.524], [5.226, 0.834, 1.486], [12.312, 9.03, 8.235], [12.163, 4.99, 1.225], [5.372, 4.686, 7.284], [8.104, 8.338, 5.577], [1.955, 5.534, 1.249], [4.517, 12.192, 4.647], [0.809, 8.447, 2.62], [2.264, 6.701, 3.219], [10.245, 2.173, 2.429], [3.393, 0.034, 2.667], [2.722, 3.923, 4.919], [10.861, 10.224, 1.078], [10.365, 9.952, 9.023], [6.904, 6.354, 0.088], [11.854, 5.802, 6.564], [10.928, 12.052, 9.939], [12.273, 5.709, 10.451], [10.558, 11.716, 4.344], [8.982, 7.582, 12.309], [8.562, 6.79, 2.732], [3.049, 4.828, 7.019], [2.476, 8.969, 5.831], [12.237, 8.482, 0.54], [5.753, 2.412, 7.237], [11.582, 8.356, 4.223], [9.608, 9.566, 4.165], [1.478, 0.418, 11.944], [3.158, 11.192, 6.249], [3.662, 10.012, 9.518], [9.775, 2.596, 6.421], [5.794, 10.278, 4.35], [3.574, 5.969, 10.42], [2.459, 7.092, 7.325], [11.438, 2.589, 4.417], [6.695, 7.02, 4.181], [0.213, 9.341, 5.985], [6.542, 9.868, 6.701], [5.984, 9.395, 0.111], [3.68, 9.342, 3.886], [1.754, 4.361, 10.33], [8.588, 4.38, 5.348], [9.903, 11.652, 12.01], [11.464, 2.895, 0.625], [4.55, 7.363, 3.135], [4.251, 1.102, 8.456], [11.549, 3.706, 7.568], [5.842, 5.474, 10.702], [12.011, 11.542, 6.101], [4.554, 1.946, 10.605], [0.761, 12.331, 9.839], [6.309, 4.965, 5.183], [6.794, 5.944, 8.647], [8.951, 9.039, 1.923], [1.042, 5.537, 4.786], [5.152, 3.174, 1.497], [7.762, 0.325, 9.016], [10.517, 4.584, 9.457], [9.028, 0.825, 0.949], [4.729, 11.306, 7.908], [8.215, 11.449, 7.174], [3.878, 7.777, 8.954], [1.409, 3.517, 8.19]]}}, "structure_relaxed_by_dft": {"cubic_cell_side_angstrom": 12.465, "positions_angstrom": {"H": [[6.868, 0.079, 11.57], [9.251, 4.461, 0.527], [9.434, 10.419, 7.697], [8.488, 1.914, 0.08], [6.33, 0.088, 9.356], [7.007, 10.629, 9.963], [10.257, 0.75, 9.161], [8.478, 12.458, 10.298], [8.706, 10.83, 11.619], [11.33, 11.769, 7.424], [9.762, 3.66, 10.363], [7.447, 2.928, 11.564], [10.91, 2.624, 11.694], [7.78, 3.512, 9.197]], "Si": [[2.951, 3.474, 1.182], [8.114, 4.846, 1.424], [9.039, 0.547, 5.569], [4.883, 3.742, 3.804], [1.912, 1.25, 8.238], [2.501, 2.51, 11.602], [4.999, 7.416, 0.865], [2.917, 7.133, 12.258], [7.464, 1.343, 4.054], [1.306, 2.078, 4.704], [10.343, 6.371, 4.084], [6.055, 8.123, 8.434], [4.346, 10.657, 11.664], [7.934, 2.439, 8.166], [6.951, 10.155, 2.145], [1.503, 0.309, 6.181], [9.095, 8.299, 10.017], [0.35, 6.857, 8.444], [5.454, 1.83, 5.03], [6.95, 9.186, 10.342], [6.042, 3.405, 11.651], [5.398, 0.2, 11.746], [9.097, 6.287, 8.696], [1.525, 9.047, 11.697], [11.138, 6.574, 12.374], [1.942, 1.844, 2.507], [1.911, 10.635, 2.649], [11.763, 4.67, 3.503], [9.487, 6.429, 6.336], [7.27, 12.451, 2.19], [8.428, 3.36, 3.227], [2.402, 10.895, 0.367], [0.198, 1.037, 1.256], [1.354, 10.14, 9.589], [12.054, 11.652, 2.544], [5.241, 0.81, 1.463], [12.306, 9.048, 8.203], [12.179, 4.98, 1.23], [5.355, 4.698, 7.272], [8.143, 8.362, 5.597], [1.959, 5.565, 1.263], [4.543, 12.205, 4.682], [0.81, 8.481, 2.654], [2.255, 6.713, 3.263], [10.267, 2.181, 2.391], [3.429, 0.082, 2.714], [2.743, 3.905, 4.913], [10.867, 10.232, 1.098], [10.359, 9.994, 9.017], [6.905, 6.314, 0.076], [11.872, 5.79, 6.595], [10.903, 12.119, 9.948], [12.277, 5.723, 10.472], [10.56, 11.732, 4.398], [8.989, 7.588, 12.269], [8.523, 6.788, 2.705], [3.027, 4.842, 7.01], [2.481, 8.956, 5.81], [12.251, 8.49, 0.564], [5.752, 2.417, 7.247], [11.546, 8.368, 4.222], [9.586, 9.605, 4.185], [1.469, 0.401, 11.949], [3.181, 11.173, 6.27], [3.644, 9.978, 9.534], [9.712, 2.601, 6.494], [5.798, 10.293, 4.342], [3.566, 5.931, 10.415], [2.462, 7.117, 7.329], [11.451, 2.542, 4.422], [6.687, 7.05, 4.189], [0.225, 9.346, 5.956], [6.548, 9.821, 6.722], [5.971, 9.361, 0.093], [3.7, 9.352, 3.872], [1.732, 4.348, 10.324], [8.593, 4.356, 5.366], [9.899, 11.648, 12.017], [11.483, 2.891, 0.577], [4.559, 7.341, 3.127], [4.261, 1.105, 8.473], [11.529, 3.698, 7.587], [5.837, 5.46, 10.682], [12.041, 11.55, 6.121], [4.531, 1.97, 10.61], [0.743, 12.368, 9.829], [6.324, 4.986, 5.19], [6.791, 5.929, 8.634], [8.971, 9.03, 1.936], [1.015, 5.498, 4.791], [5.215, 3.163, 1.482], [7.758, 0.344, 9.056], [10.512, 4.597, 9.484], [9.019, 0.82, 0.942], [4.734, 11.288, 7.945], [8.179, 11.474, 7.182], [3.871, 7.746, 8.982], [1.381, 3.507, 8.175]]}}, "run_times": ["melt and quenches on learned NEPs in LAMMPS, and an anneal on PET-MAD-S 1.6, 6 runs (105 to 112 atoms): 5,459 to 7,091 s each on 4 vCPUs (AMD EPYC).", "r²SCAN+rVV10 relaxation in VASP, 6 runs (105 to 112 atoms): 245 to 587 s each on 16 vCPUs (AMD EPYC, Intel Xeon).", "r²SCAN response to a field in VASP, 2 runs (106 to 112 atoms): 857 to 1,453 s each on 16 vCPUs (AMD EPYC).", "r²SCAN+rVV10 force constants in VASP, 2 runs (106 to 112 atoms): 411 to 519 s each on 16 vCPUs (AMD EPYC).", "r²SCAN+rVV10 elastic constants in VASP, 6 runs (105 to 112 atoms): 359 to 857 s each on 16 vCPUs (AMD EPYC, Intel Xeon).", "HSE06 levels in VASP, 4 runs (106 to 112 atoms): 46 to 101 s each on 16 vCPUs (AMD EPYC, Intel Xeon).", "r²SCAN optical spectrum in VASP, 4 runs (106 to 112 atoms): 197 to 535 s each on 16 vCPUs (AMD EPYC).", "r²SCAN response to a field in VASP, with no result, 2 runs: 39 to 78 s each on 16 vCPUs (AMD EPYC)."]}